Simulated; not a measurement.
{"formula": "MgO", "crystal": "MgO", "space_group": "Fm-3m", "property": "how much a point defect lowers the lattice thermal conductivity", "of": {"defect": "Mn on Mg's site", "site": "4a (0, 0, 0)", "charge": 2, "unpaired_electrons": 3, "guest's_distance_from_that_site_in_r²SCAN_Å": 0.0, "masses_amu": {"Mn": 54.9, "Mg": 24.3}, "1e20_per_cm3_as_percent_of_the_atoms": 0.092}, "series": ["Defects on Mg's site in MgO, at a charge of +2, as scatterers of heat", "Mn on Mg's site in MgO, at each charge, as a scatterer of heat", "Mn on Mg's site in different crystals, at a charge of +2, as a scatterer of heat"], "method": {"programs": "VASP 6.6.1 for the forces, phono3py 4.13 for three-phonon scattering and the Boltzmann equation, FourPhonon 1.3 for four-phonon scattering, and our own scripts for the sum over the three lowest branches, isotope scattering (by Tamura's formula), relaxations, force constants and T-matrix", "steps": ["The defect's spin and starting structure were taken from a separate search of ours in VASP, among several structures.", "It was relaxed in r²SCAN in supercells of 64 and 216 sites, and from r²SCAN's structure in HSE06 and in PBEsol in 64, each at that method's own lattice constants, in a uniform background charge, with its spin held. Since one k-point can distort a defect in the small supercell, r²SCAN relaxed it there with 4 symmetric ones, and the force that one alone then leaves was taken out of the other two methods' relaxations. Its distances and stretching constants are given for the large supercell in r²SCAN, and for the small one in the other two. ", "In each of those, force constants were calculated for the guest and its first neighbours, and for any far-moved or spin-bearing atoms and their neighbours, by moves of ±0.02 Å, with symmetry used for equivalent atoms. In r²SCAN's small supercell that was done for the nearest 19 atoms, out to about the second neighbours, and every method takes the outer ones' part from there. HSE06 and PBEsol take the change from the small supercell to the large one from r²SCAN. Further out, to about 8 Å, the change in the force constants comes from the defect's strain and the pure crystal's third-order constants.", "Each phonon's rate of scattering is the T-matrix's, which holds to all orders for one defect in an endless crystal (after Mingo and others, 2010). It's averaged over the defect's orientations, multiplied by the concentration, and added to the phonon's other rates. A rate that is given for a frequency is a weighted mean over the phonons within about 12% of it, each scaled to it as the fourth power (or within about 20% and as the square, for the pure crystal's). So near a sharp resonance it can be far from the rate at that very frequency. Mass and bonds interfere, so their separate parts don't add up to the whole. A resonance here is a frequency at which one scattering channel's phase shift rises through an odd multiple of π/2, where that channel scatters as strongly as it can. It may be sharp or very broad, and is counted only if the shift goes on by at least 0.1π before it falls back. The shifts are found with the crystal's spectrum smoothed over about 0.2% of its highest frequency, so a resonance that needs a sharper feature of that spectrum, such as a flat band's edge, isn't counted. In 200 tests on coarser grids of frequencies and wavevectors, 96% gave the same result within 3%. In the others the lowest resonance moved by up to 60%, or was found on only one grid.", "The pure crystal was relaxed in each method, at 0 K and with no thermal expansion. HSE06's was relaxed in r²SCAN with the hybrid's change in the forces and stress added, as found in a supercell of 64 atoms.", "Its harmonic force constants come from moving each atom by ±0.02 Å, in r²SCAN in a supercell of 216 atoms. HSE06's and PBEsol's are those, plus the method's own difference from r²SCAN in 64 atoms. Each supercell has one k-point, away from Γ, and a cutoff of 420 eV. The dipoles' long-range part has VASP's Born charges in PBEsol, and the electronic permittivity in r²SCAN from our DFT code. It's multiplied by 1.01 in HSE06 and 0.92 in PBEsol, as fitted to their distant force constants.", "Its third- and fourth-order constants were fitted to the forces in small, randomly shaken supercells, in r²SCAN and in PBEsol. HSE06 has no fit of its own. It takes r²SCAN's, with the third order multiplied by 0.98, the ratio of the two methods' cubic forces in one shaken supercell.", "The conductivity is the lattice's alone, with three-phonon, four-phonon and natural isotope scattering, and is a mean over directions unless one is named. Relaxation times were summed over a mesh of 29,791 wavevectors, except in the three lowest branches, which our own script summed over 6,000 distinct ones that crowd towards Γ. There the three- and four-phonon rates are interpolated, with the three-phonon ones near Γ calculated on meshes two and four times as fine. For longer waves than were calculated, both are taken to fall as the square of the frequency. What the full solution of the Boltzmann equation adds to the relaxation times' result was taken from a mesh of 9,261 wavevectors, and the tunnelling between branches was added."], "known_error": "This method missed our pass mark against measurements at 300 K. For 11 impurities that give few free carriers, r²SCAN's added thermal resistivity is typically off by a factor of 1.6, either way, where the mark was 1.5. The worst three are off by 2.5 to 3, and the conductivity itself typically by 22%. Of 21 pairs of their samples that differ clearly, 15 are in the right order. A twelfth impurity gave no result. No oxide is in that check. It's much worse for dopants that give free carriers. For five in Si, 3C-SiC and GaN, the measured added resistivity is typically four times r²SCAN's, and can be far more, probably because the carriers' own scattering is left out. So these values aren't those of a crystal with that many free carriers. The change in the force constants is cut off beyond the nearest atoms, in every method alike. Against r²SCAN's own forces for a frozen sound wave, on ten dopants, that put the bonds' part of the scattering off by about 10% in the middle of the acoustic band, and by a typical factor of 1.5 (2.7 at worst) at the lowest frequencies tested, either way. Against published calculations of 12 defects, r²SCAN's added resistivity is within 40% for nine. For three shallow dopants it's about two to four times smaller than theirs, which we haven't explained."}, "results": {"r²SCAN": {"mean_conductivity_at_300_K_without_free_carriers_W_per_m_K": {"pure": 50.4, "1e17 per cm³": 50.3, "1e18 per cm³": 50.2, "1e19 per cm³": 49.1, "1e20 per cm³": 41.2, "1e21 per cm³": 23.0}, "defects_per_cm3_that_lower_it_by": {"a tenth": 4.6e+19, "half": 7.6e+20}, "with_1e20_defects_per_cm3": {"fall_at_300_K_percent": 18, "added_thermal_resistivity_at_300_K_m_K_per_kW": 4.4, "conductivity_at_300_K_with_part_of_the_scattering_W_per_m_K": {"the change of mass alone": 43.8, "the change of the bonds alone": 42.6}, "other_conductivities_W_per_m_K": {"at 200 K": {"pure": 81.8, "with_defects": 61.8}, "at 400 K": {"pure": 36.0, "with_defects": 31.1}, "at 600 K": {"pure": 22.3, "with_defects": 20.4}, "with boundaries that limit free paths to 20 nm, at 300 K": {"pure": 19.7, "with_defects": 17.0}, "with boundaries that limit free paths to 100 nm, at 300 K": {"pure": 32.9, "with_defects": 26.8}, "with boundaries that limit free paths to 1000 nm, at 300 K": {"pure": 44.2, "with_defects": 35.6}}, "below_which_half_of_the_heat_is_carried_by_relaxation_times_at_300_K": {"frequency_THz": {"pure": 6.9}, "free_path_nm": {"pure": 33}}, "mean_scattering_rates_of_phonons_at_300_K_per_ns": {"2 THz": {"by_the_defects": 0.21, "by_their_mass_alone": 0.17, "by_their_bonds_alone": 0.092, "in_the_pure_crystal": 55}, "3 THz": {"by_the_defects": 1.1, "by_their_mass_alone": 1.1, "by_their_bonds_alone": 0.45, "in_the_pure_crystal": 140}, "4 THz": {"by_the_defects": 4.9, "by_their_mass_alone": 5.6, "by_their_bonds_alone": 1.4, "in_the_pure_crystal": 300}, "6 THz": {"by_the_defects": 76, "by_their_mass_alone": 110, "by_their_bonds_alone": 23, "in_the_pure_crystal": 330}, "8 THz": {"by_the_defects": 98, "by_their_mass_alone": 43, "by_their_bonds_alone": 83, "in_the_pure_crystal": 370}, "12 THz": {"by_the_defects": 140, "by_their_mass_alone": 17, "by_their_bonds_alone": 140, "in_the_pure_crystal": 540}}}, "lowest_resonance": {"frequency_THz": 11}, "the_guest's_neighbours": [{"to": "6 O", "stretching_constant_eV_per_Å2": 5.6}], "Mg's_neighbours_in_the_pure_crystal": [{"to": "6 O", "distance_Å": 2.1, "stretching_constant_eV_per_Å2": 1.4}], "principal_stiffnesses_against_moving_that_atom_alone_eV_per_Å2": {"Mn": [28.7, 28.7, 28.7], "Mg in the pure crystal": [12.3, 12.3, 12.3]}}, "HSE06": {"mean_conductivity_at_300_K_without_free_carriers_W_per_m_K": {"pure": 51.2, "1e17 per cm³": 51.2, "1e18 per cm³": 51.1, "1e19 per cm³": 49.9, "1e20 per cm³": 42.0, "1e21 per cm³": 23.6}, "defects_per_cm3_that_lower_it_by": {"a tenth": 4.6e+19, "half": 7.7e+20}, "with_1e20_defects_per_cm3": {"fall_at_300_K_percent": 18, "conductivity_at_300_K_with_part_of_the_scattering_W_per_m_K": {"the change of mass alone": 44.6, "the change of the bonds alone": 43.2}, "other_conductivities_W_per_m_K": {"at 200 K": {"pure": 83.3, "with_defects": 63.2}, "at 400 K": {"pure": 36.7, "with_defects": 31.7}, "at 600 K": {"pure": 22.6, "with_defects": 20.7}, "with boundaries that limit free paths to 20 nm, at 300 K": {"pure": 19.8, "with_defects": 17.1}, "with boundaries that limit free paths to 100 nm, at 300 K": {"pure": 33.2, "with_defects": 27.0}, "with boundaries that limit free paths to 1000 nm, at 300 K": {"pure": 44.8, "with_defects": 36.1}}, "below_which_half_of_the_heat_is_carried_by_relaxation_times_at_300_K": {"frequency_THz": {"pure": 6.8}, "free_path_nm": {"pure": 34}}, "mean_scattering_rates_of_phonons_at_300_K_per_ns": {"2 THz": {"by_the_defects": 0.22, "by_their_mass_alone": 0.17, "by_their_bonds_alone": 0.1, "in_the_pure_crystal": 53}, "3 THz": {"by_the_defects": 1.2, "by_their_mass_alone": 1.1, "by_their_bonds_alone": 0.53, "in_the_pure_crystal": 130}, "4 THz": {"by_the_defects": 4.8, "by_their_mass_alone": 5.8, "by_their_bonds_alone": 1.6, "in_the_pure_crystal": 290}, "6 THz": {"by_the_defects": 77, "by_their_mass_alone": 120, "by_their_bonds_alone": 25, "in_the_pure_crystal": 330}, "8 THz": {"by_the_defects": 98, "by_their_mass_alone": 42, "by_their_bonds_alone": 86, "in_the_pure_crystal": 370}, "12 THz": {"by_the_defects": 140, "by_their_mass_alone": 17, "by_their_bonds_alone": 150, "in_the_pure_crystal": 540}}}, "lowest_resonance": {"frequency_THz": 11}, "the_guest's_neighbours": [{"to": "6 O"}], "Mg's_neighbours_in_the_pure_crystal": [{"to": "6 O", "distance_Å": 2.1, "stretching_constant_eV_per_Å2": 1.3}], "principal_stiffnesses_against_moving_that_atom_alone_eV_per_Å2": {"Mn": [28.8, 28.8, 28.8], "Mg in the pure crystal": [12.3, 12.3, 12.3]}}, "PBEsol": {"mean_conductivity_at_300_K_without_free_carriers_W_per_m_K": {"pure": 50.5, "1e17 per cm³": 50.5, "1e18 per cm³": 50.4, "1e19 per cm³": 49.1, "1e20 per cm³": 40.6, "1e21 per cm³": 21.9}, "defects_per_cm3_that_lower_it_by": {"a tenth": 4.1e+19, "half": 6.5e+20}, "with_1e20_defects_per_cm3": {"fall_at_300_K_percent": 20, "added_thermal_resistivity_at_300_K_m_K_per_kW": 4.8, "conductivity_at_300_K_with_part_of_the_scattering_W_per_m_K": {"the change of mass alone": 43.8, "the change of the bonds alone": 42.2}, "other_conductivities_W_per_m_K": {"at 200 K": {"pure": 81.1, "with_defects": 59.8}, "at 400 K": {"pure": 36.2, "with_defects": 30.8}, "at 600 K": {"pure": 22.3, "with_defects": 20.2}, "with boundaries that limit free paths to 20 nm, at 300 K": {"pure": 20.0, "with_defects": 17.1}, "with boundaries that limit free paths to 100 nm, at 300 K": {"pure": 33.5, "with_defects": 26.8}, "with boundaries that limit free paths to 1000 nm, at 300 K": {"pure": 44.8, "with_defects": 35.4}}, "below_which_half_of_the_heat_is_carried_by_relaxation_times_at_300_K": {"frequency_THz": {"pure": 6.9}, "free_path_nm": {"pure": 30}}, "mean_scattering_rates_of_phonons_at_300_K_per_ns": {"2 THz": {"by_the_defects": 0.25, "by_their_mass_alone": 0.19, "by_their_bonds_alone": 0.11, "in_the_pure_crystal": 55}, "3 THz": {"by_the_defects": 1.4, "by_their_mass_alone": 1.3, "by_their_bonds_alone": 0.5, "in_the_pure_crystal": 150}, "4 THz": {"by_the_defects": 6.3, "by_their_mass_alone": 6.5, "by_their_bonds_alone": 1.6, "in_the_pure_crystal": 290}, "6 THz": {"by_the_defects": 88, "by_their_mass_alone": 120, "by_their_bonds_alone": 25, "in_the_pure_crystal": 310}, "8 THz": {"by_the_defects": 95, "by_their_mass_alone": 36, "by_their_bonds_alone": 80, "in_the_pure_crystal": 350}, "12 THz": {"by_the_defects": 150, "by_their_mass_alone": 17, "by_their_bonds_alone": 150, "in_the_pure_crystal": 550}}}, "lowest_resonance": {"frequency_THz": 11}, "the_guest's_neighbours": [{"to": "6 O"}], "Mg's_neighbours_in_the_pure_crystal": [{"to": "6 O", "distance_Å": 2.1, "stretching_constant_eV_per_Å2": 1.3}], "principal_stiffnesses_against_moving_that_atom_alone_eV_per_Å2": {"Mn": [25.8, 25.8, 25.8], "Mg in the pure crystal": [11.8, 11.8, 11.8]}}}, "structure": {"host": {"cell_in_Å": {"r²SCAN": {"a": 4.193}, "HSE06": {"a": 4.197}, "PBEsol": {"a": 4.208}}, "sites_in_r²SCAN": [["Mg", "4a", 0.0, 0.0, 0.0], ["O", "4b", 0.5, 0.5, 0.5]], "starting_structure": "a measured one from the Crystallography Open Database"}, "the_guest's_place_in_r²SCAN_as_fractions_of_the_cell": [0.0, 0.0, 0.0], "nearby_atoms_in_r²SCAN_in_Å_from_the_guest_with_x_along_a_and_y_in_the_plane_of_a_and_b": [["Mn", 0.0, 0.0, 0.0], ["O", 0.0, 0.0, 1.94], ["O", 0.0, 1.94, 0.0], ["O", -1.94, 0.0, 0.0], ["O", 1.94, 0.0, 0.0], ["O", 0.0, -1.94, 0.0], ["O", 0.0, 0.0, -1.94], ["Mg", 2.12, 2.12, 0.0], ["Mg", -2.12, -2.12, 0.0], ["Mg", -2.12, 0.0, -2.12], ["Mg", 0.0, 2.12, -2.12], ["Mg", 2.12, 0.0, 2.12], ["Mg", 0.0, -2.12, 2.12], ["Mg", 2.12, -2.12, 0.0], ["Mg", 0.0, -2.12, -2.12], ["Mg", 2.12, 0.0, -2.12], ["Mg", -2.12, 2.12, 0.0], ["Mg", -2.12, 0.0, 2.12], ["Mg", 0.0, 2.12, 2.12]]}, "notes": {"on all the methods": ["These values are for this defect alone, spread at random, with no clusters or precipitates. The higher concentrations may be far more than the crystal can dissolve.", "A charged defect comes with free carriers or with other defects that balance its charge, and their own scattering is left out, as is any heat that carriers conduct. For a shallow dopant, the free carriers can scatter more than the dopant does.", "The charge's pull on the ions is included only within the supercell. In 16 tests in r²SCAN, carrying it on to 11 Å by Coulomb's law typically raised the added resistivity by about 10% (from −4 to +21%), so it's probably a little low here, unless other charges screen that pull. The rates at the lowest frequencies typically rose by half, and at most nearly threefold, while some others fell. In 56 more tests it moved the lowest resonance by over 10% in about a tenth, and at most by a factor of two.", "Scattering by the defect's spin, or by its hopping between equivalent distortions, is left out.", "Spin–orbit coupling is left out.", "In r²SCAN, the added resistivity at 1e20 per cm³ changes by 0.77% without the finest mesh of wavevectors, by relaxation times, and by 6.4% if the second neighbours' own force constants come from the strain alone.", "The pure crystal's own force constants and scattering rates were calculated once beforehand, in 138 core-hours, which the runs below leave out.", "VASP prints its BRMIX warning once in a charged cell's first, rough run, since that starts from neutral atoms' density. That one is harmless."]}, "run_times": ["r²SCAN relaxation in VASP, 3 runs (64 to 216 atoms): 1,243 to 2,614 s each on 32 vCPUs (AMD EPYC, Intel Xeon).", "r²SCAN relaxation in VASP (64 atoms): 338 s on 16 vCPUs (AMD EPYC).", "r²SCAN force constants in VASP (64 atoms): 828 s on 16 vCPUs (AMD EPYC).", "the change in the force constants, and the supercell's stability, 4 runs: 1 to 3 s each on 4 vCPUs (AMD EPYC).", "r²SCAN force constants in VASP, 2 runs (216 atoms): 2,455 to 2,588 s each on 32 vCPUs (Intel Xeon).", "the T-matrix, and the Boltzmann equation in phono3py, 3 runs: 301 to 333 s each on 16 vCPUs (AMD EPYC, Intel Xeon).", "the scattering's phase shifts, for any resonances, 3 runs: 66 to 83 s each on 16 vCPUs (AMD EPYC, Intel Xeon).", "HSE06 relaxation in VASP (64 atoms): 612 s on 16 vCPUs (Intel Xeon).", "HSE06 single point, with the orbitals' phases, in VASP (64 atoms): 161 s on 16 vCPUs (Intel Xeon).", "HSE06 force constants in VASP (64 atoms): 1,286 s on 16 vCPUs (AMD EPYC).", "PBEsol relaxation in VASP (64 atoms): 162 s on 16 vCPUs (AMD EPYC).", "PBEsol force constants in VASP (64 atoms): 435 s on 16 vCPUs (AMD EPYC)."]}